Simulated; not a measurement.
{"formula": "Na3InPa2Te6", "space_group": "C2/m", "property": "magnetic ground state among collinear orders", "method": {"name": "r²SCAN+rVV10", "program": "dft", "known_error": "On compounds of Ce, Yb and the actinides in our tests, it told rightly whether a magnet has a net moment or is an antiferromagnet in 29 of 41, and gave moments to 30 of 43 that have no magnetic order. Its competing phases and elements may have used any of our builds. Put on one zero, their energies agreed within 0.13 meV per atom in nine of ten, but about one magnetic run in fifty ended in another state."}, "notes": ["The moments are spins alone, and a site's is that within a sphere whose radius is about 0.4 of its atom's shortest bond.", "A label such as Te3 counts that element's sites, in the structure's order.", "The values with spin–orbit coupling rest on a further run, with no atom moved and the spins started along c. All the others leave it out.", "Few compounds of Pa have been made, so a missing competing phase is likelier than usual.", "A partly filled 5f shell has several states in r²SCAN, and a calculation can end in one that is up to 0.1 eV per atom above the lowest, with another gap and another ranking of the magnetic orders.", "The moments on protactinium are the spins alone, without the orbital moment, which opposes the spin and is usually as large or larger. The real moments on protactinium, and their order, may be quite different, or they may vanish.", "The fillings of the 5f orbitals in these states weren't compared, so some of the difference between them may not be a coupling of the spins."], "caution": "Some of these results are doubtful; see the notes after them.", "values": {"magnetic_order": "antiferromagnetic", "kind_of_order_is_decided_in_this_method": true, "net_moment_μB_per_formula_unit": 0.0, "site_moments_μB": {"Pa": [1.05, -1.05], "Te3": [0.03, -0.03]}, "with_spin_orbit": {"sizes_of_spin_moments_μB": {"Pa": 0.95}}, "without_it_on_the_same_k_points": {"sizes_of_spin_moments_μB": {"Pa": 1.05}}, "list_of_orders": [{"order": "the ground state's order (spins opposed in all of the Pa–Pa pairs at 4.40 Å, half at 4.62 Å, none at 7.55 Å and half at 7.89 Å)", "energy_meV_per_magnetic_atom": -34}, {"order": "spins opposed in all of the Pa–Pa pairs at 4.40 Å, half at 4.62 Å, all at 7.55 Å and half at 7.89 Å", "energy_meV_per_magnetic_atom": -34}, {"order": "spins opposed in none of the Pa–Pa pairs at 4.40 Å, none at 4.62 Å, all at 7.55 Å and none at 7.89 Å", "energy_meV_per_magnetic_atom": -0.6}, {"order": "spins opposed in none of the Pa–Pa pairs at 4.40 Å, none at 4.62 Å, none at 7.55 Å and all at 7.89 Å", "energy_meV_per_magnetic_atom": 0.0}, {"order": "parallel spins", "energy_meV_per_magnetic_atom": 0}]}, "structure": {"cell": {"a": 19.422, "b": 4.507, "c": 9.175, "beta": 100.15}, "sites": [["Na", "2a", 0, 0, 0], ["Na", "4i", 0.3444, 0, 0.6574], ["In", "2c", 0, 0, 0.5], ["Pa", "4i", 0.3364, 0, 0.1648], ["Te", "4i", 0.1703, 0, 0.079], ["Te", "4i", 0.1732, 0, 0.6088], ["Te", "4i", 0.4901, 0, 0.2376]], "relaxed_in": "r²SCAN+rVV10", "starting_structure": "a calculated one from the Alexandria database"}, "ground_state": {"method": "r²SCAN+rVV10", "program": "dft", "energy_above_hull_meV_per_atom": 56}, "notes_on_the_results": {"notes": ["By their coarse meshes of k-points, the list's energies can be several meV off.", "Spins are opposed in all of the Pa–Pa pairs at 4.51 Å and in half at 4.68 Å. The spins form (110) layers 1.4 to 3.0 Å apart, two up and two down.", "This is the lowest state found from 11 collinear starts. The list's distances and energies, per Pa, are from rougher runs with fewer k-points, on the structure relaxed from parallel spins. With the two compared states relaxed and with the full k-points, this state lies 55 meV per Pa below parallel spins. The list leaves out further states, from +0.9 up. In the list, the states at −0.6, 0.0 and 0 are metals.", "The ground state's band edges weren't searched for again with spin–orbit coupling, so its gap with that may be too wide.", "In r²SCAN+rVV10, a gap as narrow as this crystal's is often half the real one, or less."]}}